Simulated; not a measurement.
{"formula": "CsBC3ClF9", "space_group": "P2_13", "property": "refractive index and optical absorption", "method": {"name": "r²SCAN by independent particles, moved to HSE06's gap, without excitons, local fields, phonons or spin–orbit coupling", "program": "dft", "known_error": "In our tests on 54 crystals with direct gaps over 1.2 eV, it missed the refractive index measured below the gap by 3% on average, while Abbe numbers were about a quarter too high, and absorption near the edge was often only half the measured."}, "notes": ["The onsets rest on HSE06's gap, which is too narrow in such halides, and leave out excitons, which lower a real edge and so take back part of that error. In our tests on five, that gap lay from 1.5 eV under the measured edge of absorption to 0.3 above it.", "The remaining notes are on the crystal's structure and ground state.", "The gap of a halide in r²SCAN is typically 25 to 35% too narrow, by our tests."], "values": {"refractive_index_at_long_wavelengths": 1.46, "electronic_permittivity": 2.14, "refractive_index_at_589_nm": 1.47, "abbe_number": 84, "onset_of_direct_absorption_at_1_per_μm_eV": 8.52, "onset_above_band_gap_eV": 0.12, "onset_of_direct_absorption_at_10_per_μm_eV": 9.63, "direct_absorption_at_589_nm_per_μm": 0, "efficiency_of_an_ideal_solar_cell_0.5_μm_thick_by_direct_absorption_percent": 0.0}, "structure": {"cell": {"a": 9.706}, "sites": [["Cs", "4a", 0.0551, 0.0551, 0.0551], ["B", "4a", 0.508, 0.508, 0.508], ["C", "12b", 0.0097, 0.9289, 0.6473], ["Cl", "4a", 0.6198, 0.6198, 0.6198], ["F", "12b", 0.0131, 0.7418, 0.9497], ["F", "12b", 0.0582, 0.3065, 0.8432], ["F", "12b", 0.0961, 0.1969, 0.3614]], "relaxed_in": "r²SCAN", "starting_structure": "a measured one from the Crystallography Open Database"}, "ground_state": {"method": "r²SCAN", "program": "dft", "energy_above_hull_meV_per_atom": 345, "magnetic_order": "none"}, "notes_on_the_results": {"notes": ["Every transition is moved up by 1.00 eV, which makes the least direct gap 8.41 eV, as in HSE06. That is also its band gap, to within 0.02 eV.", "The transition across r²SCAN's least direct gap, at Γ, is weak: its Kane energy 2|p|²/m is 0.02 eV, as a mean over polarisations. That is summed over the 5 transitions within about 0.03 eV of the lowest. The first transition at that point whose mean Kane energy is 1 eV or more lies 1.23 eV higher.", "Up to 15 eV, the mean ε₂, smoothed by 0.1 eV, has peaks of 4.0 at 10.2 eV, 3.0 at 11.0 eV, 2.3 at 12.1 eV and 1.7 at 13.5 eV."]}, "run_times": {"this_property": ["HSE06 single point (60 atoms, 2×2×2 k-mesh): 26 s on 32 vCPUs (AMD EPYC).", "r²SCAN single point with independent-particle optics (60 atoms, 3×3×3 k-mesh, 404 bands, k·p interpolation between the k-points): 39 s on 16 vCPUs (AMD EPYC).", "r²SCAN single point with independent-particle optics (60 atoms, 3×3×3 k-mesh, 1 k-point for the optics, 139 empty bands): 35 s on 16 vCPUs (AMD EPYC).", "Together these used 34 vCPU-minutes."]}}